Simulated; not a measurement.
{"formula": "MnAgZn", "space_group": "P4/nmm", "property": "orbital make-up of the electronic states", "method": {"name": "r²SCAN, with Löwdin's projections of the states", "program": "our DFT code", "known_error": "In our tests on 61 crystals, our DFT code and VASP agreed within 0.05 eV on a centre and 1 point on a share nine times in ten, but another choice of orbitals often changes a share by 10 to 60% of itself, and typically moves a centre by 0.1 eV, or by 0.3 for an early metal's d and 0.7 for a metal's p."}, "notes": ["Our DFT code projects the states on free atoms' orbitals, made orthogonal by Löwdin's method, and our own script averages over energy, so counts and shares are approximate.", "A shell's centre is the mean energy of the middle 80% of its filled states, over all its element's atoms, and its marks are the means around their 10% and 90% points. Its count includes its share of the bonds, so a formally empty shell has one too.", "In our tests against measurement (in arXiv:1505.05245 and arXiv:2007.11150), r²SCAN put the d states of Zn and Cd 1.6 to 3.2 eV too high.", "Energies are from the Fermi level, and states are counted down to −12 eV, or −17 for Zn 3d. A shell may have gaps between its marks, so its centre is a mean and needn't be a level. Weight in a distant band can pull a mark far out, and the centre too.", "Densities of states are of both spins, and are converged to about 5%, except beside narrow peaks and in dips. Those at the Fermi level are averaged over about 0.1 eV, so beside a steep edge they take in its tail.", "The remaining notes are on the crystal's structure and ground state.", "r²SCAN can give a metal moments that are too large, or that the real one lacks, and can choose the wrong order.", "r²SCAN's large moments on Mn made several metals' volumes over 5% too large in our tests."], "caution": "Some of these results are doubtful; see the notes after them.", "structure": {"origin_choice": 2, "cell": {"a": 2.912, "c": 10.803}, "sites": [["Mn", "2c", 0.25, 0.25, 0.0791], ["Ag", "2c", 0.25, 0.25, 0.4044], ["Zn", "2c", 0.25, 0.25, 0.7631]], "relaxed_in": "r²SCAN", "starting_structure": "a calculated one from the Alexandria database"}, "values": {"filled_shells": {"Mn 3d": {"electrons_per_atom": 5.7, "centre_eV": -3.23, "lower_mark_eV": -4.5, "upper_mark_eV": -1.2}, "Ag 4d": {"electrons_per_atom": 9.9, "centre_eV": -5.02, "lower_mark_eV": -6.4, "upper_mark_eV": -3.8}, "Zn 3d": {"electrons_per_atom": 10.0, "centre_eV": -7.61, "lower_mark_eV": -7.9, "upper_mark_eV": -7.0}}, "states_at_the_fermi_level_per_eV_per_atom": 0.41, "mean_states_per_eV_per_atom_in_ranges_from_the_fermi_level": {"−1.5 to 0 eV": 0.4, "−0.3 to 0 eV": 0.41, "0 to 0.3 eV": 0.42, "0 to 1.5 eV": 0.48}, "shares_at_the_fermi_level_percent": {"Mn 3d": 43, "Ag 4d": 3, "Zn 3d": 1, "the rest": 53}, "states_at_the_fermi_level_per_eV_per_atom_of_its_element": {"Mn 3d": 0.53, "Ag 4d": 0.038, "Zn 3d": 0.009}}, "ground_state": {"method": "r²SCAN", "program": "our DFT code", "energy_above_hull_meV_per_atom": 34, "magnetic_order": "antiferromagnetic"}, "notes_on_the_results": {"notes": ["Within 1.5 eV of the Fermi level the density of states, per eV and atom and averaged over about 0.1 eV, is highest (0.69) at +0.50 eV. Within 1.5 eV of the Fermi level it is lowest (0.33) at −1.40 eV.", "The rest of the states lies in shells that aren't named, such as most elements' outer s, or in no orbital, as between the atoms. At the Fermi level it is so large that the named shells are a poor description. Most metals' empty p shells aren't projected on, so their neighbours' counts and shares take in part of that weight."]}, "run_times": {"this_property": ["Our DFT code, r²SCAN single point with density of states (6 atoms, 576 k-points, 2,904-point k-mesh for the density of states, spin-polarised): 45 s on 16 vCPUs (AMD EPYC)."]}}